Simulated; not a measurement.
{"formula": "Fe5Co2", "space_group": "I4/mmm", "property": "optical response and colour of a metal", "method": {"name": "r²SCAN", "program": "dft", "known_error": "In our tests on 21 metals, its reflectance near 633 nm missed the measured one by 4 percentage points in the median, but by 19 to 28 in copper, TiN and AuAl₂, and in an earlier test by 38 in VN."}, "notes": ["The spectrum is that of independent particles, without local fields or spin–orbit coupling. The free electrons' damping isn't calculated, but taken as 0.1 eV. The transitions between bands are smeared by 0.1 eV, and their lifetimes, which would smooth peaks and dips, are left out.", "A reflectance is a flat surface's at normal incidence, and the colour is that of its mirror reflection in daylight. They and ε are means over polarisations. The film is free-standing and has that mean ε, and the sunlight is AM1.5G. The sphere is far smaller than the wavelength, and a value for a range is a mean over photon energy. The dip is the lowest clear local minimum from 390 to 750 nm, and its place is only rough.", "These are the figures of the magnetic order that is given, and can change much with that order. The plasma energy and colour can be far off if the moments are false.", "The lowest plasmon is taken as the first energy at which ε₁ rises through zero with an ε₂ under 2, or under 5 if that zero is sharp. The strongest peak of energy loss can lie far higher.", "The remaining notes are on the crystal's structure and ground state.", "r²SCAN can give a metal moments that are too large, or that the real one lacks, and can choose the wrong order."], "structure": {"cell": {"a": 2.835, "c": 20.005}, "sites": [["Fe", "2a", 0, 0, 0], ["Fe", "4e", 0, 0, 0.1411], ["Fe", "4e", 0, 0, 0.2855], ["Co", "4e", 0, 0, 0.4296]], "relaxed_in": "r²SCAN", "starting_structure": "a calculated one from the Alexandria database"}, "values": {"unscreened_plasma_energy_of_free_electrons_eV": 6.27, "least_unscreened_plasma_energy_over_polarisations_eV": 6.08, "polarisation_of_plasmon_and_onset": "none, as they are those of the mean ε", "lowest_plasmon_eV": 7.0, "interband_onset_eV": null, "reflectance_percent": {"450 nm": 51, "550 nm": 52, "633 nm": 55, "650 nm": 55}, "permittivity_at_633_nm": {"ε1": -1.4, "ε2": 19}, "dip_in_reflectance": {"wavelength_nm": 420, "reflectance_percent": 50}, "interband_ε2": {"0.5 eV": 32, "0.75 eV": 25, "1 eV": 24, "1.25 eV": 21, "1.5 eV": 21, "2 eV": 19, "3 eV": 18, "5 eV": 5.2}, "plasmonic_quality_−ε1/ε2_at_633_nm": 0.07, "colour_CIELAB": {"L*": 78, "a*": 1, "b*": 2, "C*": 2}, "sunlight_absorbed_by_an_opaque_piece_percent": 39, "daylight_through_a_10_nm_film_percent": 24, "width_of_hyperbolic_range_eV": 0.0, "absorption_of_a_small_sphere_in_water_um2_per_um3": {"400 to 700 nm": 14, "700 to 1350 nm": 5.9}, "mean_interband_ε2_from_800_to_2500_nm": 24}, "ground_state": {"method": "r²SCAN", "program": "dft", "energy_above_hull_meV_per_atom": 0, "magnetic_order": "ferromagnetic"}, "notes_on_the_results": {"notes": ["The free electrons' plasma energy is 6.27 eV (6.4 across c and 6.1 along c). The mean ε₁ first rises through zero at 2.22 eV, but with an ε₂ of 18 that is too damped to count as a plasmon. The lowest zero that is sharp, or has little loss, is the plasmon at 7.00 eV. By axis, the lowest plasmons are: 7.01 eV (a zero at 2.47 eV is too damped) across c and 6.98 eV (a zero at 1.99 eV is too damped) along c.", "Up to 8 eV, the mean ε₂ of the transitions between bands has a local peak of 6.3 at 7.6 eV. It is already over 1 at 0.3 eV, the lowest energy that is looked at, so no onset is given. A clear window, in which it stays under 1 just above the plasmon, is looked for only where the plasmon lies under 5 eV.", "At 633 nm, depending on the polarisation, it reflects 56% across c and 52% along c, a contrast of 3 points by the unrounded values.", "The absorption of a small sphere of it in water has no strong, clear peak between 0.5 and 5 eV, but rises to 91 μm² per μm³ by 5 eV. The sphere's plasmon needs ε₁ near −3.5 and a small ε₂.", "From 2.00 eV to 2.47 eV, ε₁ is negative for one polarisation and positive for another. But to count as hyperbolic it has to be larger in size than ε₂ in both, and no such range is 0.05 eV wide. Within that stretch it comes nearest at 2.15 eV, where ε is −0.96 + 19i across c and 0.97 + 18i along c."]}, "run_times": {"this_property": ["r²SCAN single point with independent-particle optics (7 atoms, 1,152 k-points, 62 empty bands, spin-polarised): 36 min on 4 vCPUs (AMD EPYC)."]}}